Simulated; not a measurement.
{"material": "TiN(001) on ZrO₂(100) (polar orthorhombic hafnia structure)", "family": "metal films on oxides and halides", "design": {"metal": "TiN(001)", "substrate": "o-ZrO2(100)"}, "interface": "TiN(001) on ZrO₂(100) (polar orthorhombic hafnia structure)", "metal_structure": "rock salt", "model": "A clean film on a clean face, at 0 K. It is strained to a common cell with at least six of its atoms to a layer, and never to a smaller one or a multiple of that, even where the two lattices match, so it usually meets the face at many different sites. The work of adhesion is the work to part them, or twice the metal's surface energy if that is less. The contact angle follows from it by the Young–Dupré equation.", "method": "r²SCAN+rVV10 with PAW at 450 eV, in the DFT code. The learned potential PET-MAD searched for the face's reconstruction and the film's placing, and DFT relaxed the lowest that it found, with the ceramic's lower half held and the film's outer layers rigid. There is no dipole correction. Each material's crystal and surface energy, and an insulator's band edges, were calculated once beforehand, and aren't among this design's timed runs.", "check_against_measurements": {"summary": "The work of adhesion was compared with published wetting, mostly read at second hand (Harding 1970, Ogino 1973, Li 1992, Gladkikh 2015, and others). Nearly all is of liquid drops, whose works were divided by 0.78, the median ratio of the liquids' measured tensions to the calculated surface energies. On 46 pairs, changes were 0.73 J/m² off, against 0.84 for predicting none, but changes of substrate alone were no better than predicting none, and Fe, Co and Ni on silica came out about 1 J/m² too low. So the least change is supported only for a change of metal. A single contact angle, fitted to all pairs, does better, at 0.60. Pairs that reacted in the laboratory were left out, though some are allowed here, such as Ti on MgO. The angle was not scored, and the height and the barrier are unchecked. Three pairs that were found later, on Y₂O₃ and BaTiO₃, were missed by 0.4 to 0.6 J/m², and leave those figures nearly as they are. Only 16 of the listed crystals were compared, so the rest are unchecked, as are films of Sb, Bi and compounds.", "properties": {"work of adhesion": {"bar": "missed, with an error in a change of 0.73 J/m² where at most 0.45 was allowed, and 73% of signs right where 80% were needed", "least_change_taken_as_resolved": "0.8 J/m²"}}, "failed": {"a work of adhesion's change between two substrates": "an error in a change of 0.68 J/m², against a bar of 0.45 and 0.60 for predicting no change"}}, "known_limit": "The work to part is the strained film's, while the metal's surface energy is the unstrained one. The contact angle, the cap on the work of adhesion and any interface energy therefore mix the two, and may be biased where the strain changes the film's area by over 5%, as it does in this cell. The size of that bias wasn't calculated.", "warnings": ["The film is perfectly ordered, and none of its elements is let gather at a face. Its contact angle is only formal."], "work_of_adhesion_J_per_m2": 1.76, "work_to_part_J_per_m2": 1.76, "work_to_part_before_sides_relax_J_per_m2": 3.23, "work_to_part_by_PET_MAD_J_per_m2": 1.11, "contact_angle_degrees": 91, "metal_surface_energy_J_per_m2": 1.78, "ceramic_surface_energy_mean_of_both_faces_J_per_m2": 1.82, "first_layer_above_highest_ceramic_atom_angstrom": 1.88, "first_layer_to_nearest_ceramic_atom": {"N–O": {"least_angstrom": 2.66, "mean_angstrom": 2.84}, "N–Zr": {"least_angstrom": 2.13, "mean_angstrom": 2.9}, "Ti–O": {"least_angstrom": 1.96, "mean_angstrom": 2.16}, "Ti–Zr": {"least_angstrom": 3.08, "mean_angstrom": 3.28}}, "in_the_top_angstrom_of_a_cell_of_the_bare_face": "2 O and 1 Zr", "area_angstrom2": 128.7, "film_principal_strains": [0.0554, 0.0506], "angle_as_laid_between_film_shortest_in_plane_bond_and_face_shortest_repeat_degrees": 15.2, "k_mesh": [2, 2, 1], "electron_barrier_with_HSE06_edges_eV": 1.3, "ceramic_HSE06_gap_on_its_mesh_eV": 5.52, "barrier_range_over_the_middle_atoms_eV": 0.96, "barrier_definition": "The bulk's HSE06 conduction edge, lined up on the electrostatic potential at the slab's middle atoms, less the slab's r²SCAN+rVV10 Fermi level. The range is the span of those atoms' line-ups. That span is between single sites of a thin, relaxed slab, and isn't the mean's error. In 173 test designs the innermost atoms alone moved the mean by at most about 0.25 eV.", "bulk_HSE06_and_r2SCAN_edges_seconds_on_16_CPUs": 137, "crystals": ["ZrO₂ is indexed in Pca21, with a = 5.271 Å, b = 5.061 Å, c = 5.084 Å, as DFT relaxed it. It started from the Materials Project's entry mp-556605, which PET-MAD relaxed first."], "structure_relaxed_by_PET_MAD": {"cell_angstrom": [[-10.123, 5.084, 0.0], [-5.061, -10.169, 0.0], [0.0, 0.0, 29.204]], "elements": ["O", "O", "O", "O", "O", "O", "O", "O", "O", "O", "Zr", "Zr", "Zr", "Zr", "Zr", "Zr", "Zr", "Zr", "Zr", "Zr", "O", "O", "O", "O", "O", "O", "O", "O", "O", "O", "O", "O", "O", "O", "O", "O", "O", "O", "O", "O", "Zr", "Zr", "Zr", "Zr", "Zr", "Zr", "Zr", "Zr", "Zr", "Zr", "O", "O", "O", "O", "O", "O", "O", "O", "O", "O", "O", "O", "O", "O", "O", "O", "O", "O", "O", "O", "Zr", "Zr", "Zr", "Zr", "Zr", "Zr", "Zr", "Zr", "Zr", "Zr", "O", "O", "O", "O", "O", "O", "O", "O", "O", "O", "O", "O", "O", "O", "O", "O", "O", "O", "O", "O", "Zr", "Zr", "Zr", "Zr", "Zr", "Zr", "Zr", "Zr", "Zr", "Zr", "O", "O", "O", "O", "O", "O", "O", "O", "O", "O", "Ti", "Ti", "Ti", "Ti", "Ti", "Ti", "Ti", "Ti", "Ti", "Ti", "Ti", "Ti", "Ti", "N", "N", "N", "N", "N", "N", "N", "N", "N", "N", "N", "N", "N", "Ti", "Ti", "Ti", "Ti", "Ti", "Ti", "Ti", "Ti", "Ti", "Ti", "Ti", "Ti", "Ti", "N", "N", "N", "N", "N", "N", "N", "N", "N", "N", "N", "N", "N", "Ti", "Ti", "Ti", "Ti", "Ti", "Ti", "Ti", "Ti", "Ti", "Ti", "Ti", "Ti", "Ti", "N", "N", "N", "N", "N", "N", "N", "N", "N", "N", "N", "N", "N", "Ti", "Ti", "Ti", "Ti", "Ti", "Ti", "Ti", "Ti", "Ti", "Ti", "Ti", "Ti", "Ti", "N", "N", "N", "N", "N", "N", "N", "N", "N", "N", "N", "N", "N"], "positions_angstrom": [[-5.031, -3.797, 5.5], [-5.031, 1.287, 5.5], [-10.093, 1.287, 5.5], [-5.031, -8.882, 5.5], [-10.093, -3.797, 5.5], [-7.622, -1.082, 5.714], [-12.684, -6.166, 5.714], [-2.561, -1.082, 5.714], [-7.622, -6.166, 5.714], [-12.684, -1.082, 5.714], [-8.908, -2.521, 6.45], [-8.908, 2.564, 6.45], [-3.847, -2.521, 6.45], [-8.908, -7.605, 6.45], [-3.847, -7.605, 6.45], [-6.284, 0.098, 6.616], [-11.346, -4.986, 6.616], [-1.223, 0.098, 6.616], [-6.284, -4.986, 6.616], [-11.346, 0.098, 6.616], [-7.37, -3.423, 7.29], [-7.37, 1.661, 7.29], [-2.308, -3.423, 7.29], [-7.37, -8.507, 7.29], [-12.431, -3.423, 7.29], [-10.01, -1.228, 7.591], [-10.01, 3.856, 7.591], [-4.948, -1.228, 7.591], [-10.01, -6.312, 7.591], [-4.948, -6.312, 7.591], [-10.007, -3.762, 8.09], [-10.007, 1.322, 8.09], [-4.946, -3.762, 8.09], [-4.946, 1.322, 8.09], [-4.946, -8.846, 8.09], [-7.329, -0.784, 8.458], [-12.39, -5.869, 8.458], [-2.267, -0.784, 8.458], [-7.329, -5.869, 8.458], [-12.39, -0.784, 8.458], [-6.279, -2.502, 9.055], [-6.279, 2.582, 9.055], [-11.341, 2.582, 9.055], [-6.279, -7.587, 9.055], [-11.341, -2.502, 9.055], [-8.959, 0.035, 9.337], [-14.02, -5.05, 9.337], [-3.898, 0.035, 9.337], [-8.959, -5.05, 9.337], [-3.898, -5.05, 9.337], [-7.946, -3.253, 9.902], [-7.946, 1.831, 9.902], [-2.884, -3.253, 9.902], [-7.946, -8.337, 9.902], [-13.007, -3.253, 9.902], [-5.254, -1.271, 10.425], [-10.316, -6.355, 10.425], [-10.316, 3.814, 10.425], [-5.254, -6.355, 10.425], [-10.316, -1.271, 10.425], [-5.254, -3.813, 10.615], [-5.254, 1.271, 10.615], [-10.316, 1.271, 10.615], [-5.254, -8.897, 10.615], [-10.316, -3.813, 10.615], [-7.914, -0.752, 11.278], [-13.052, -5.752, 11.176], [-2.858, -0.842, 11.203], [-7.926, -5.852, 11.082], [-2.859, -5.791, 11.194], [-9.014, -2.518, 11.651], [-8.915, 2.538, 11.701], [-3.971, -2.522, 11.67], [-8.834, -7.597, 11.702], [-3.896, -7.609, 11.622], [-6.238, 0.1, 12.08], [-11.313, -5.101, 11.947], [-1.133, 0.009, 11.855], [-6.236, -5.124, 11.954], [-11.305, 0.107, 11.933], [-7.486, -3.496, 12.715], [-7.237, 1.87, 12.618], [-2.314, -3.277, 12.788], [-7.538, -8.861, 12.747], [-12.503, -3.338, 12.774], [-10.205, -1.28, 12.873], [-10.147, 3.838, 13.083], [-5.01, -1.345, 13.08], [-10.041, -6.439, 12.929], [-4.87, -6.308, 12.935], [-10.025, -3.797, 13.349], [-9.814, 1.29, 13.202], [-5.091, -3.904, 13.378], [-5.127, 1.099, 13.699], [-4.983, -8.8, 13.108], [-7.257, -0.644, 14.16], [-12.347, -5.869, 13.704], [-2.321, -1.036, 14.918], [-7.449, -6.402, 13.529], [-12.57, -0.734, 14.19], [-6.523, -2.549, 14.393], [-6.211, 2.692, 14.451], [-1.123, -2.549, 14.237], [-6.583, -8.253, 14.578], [-11.129, -2.198, 14.443], [-8.828, 0.403, 15.112], [-13.597, -4.482, 14.303], [-4.182, -0.34, 15.015], [-8.801, -5.154, 14.303], [-4.332, -5.362, 14.605], [-7.48, -4.066, 15.378], [-7.969, 2.292, 15.375], [-0.623, -3.966, 15.522], [-8.37, -8.634, 15.436], [-12.351, -3.391, 15.465], [-4.865, -2.368, 15.478], [-10.172, -6.024, 15.449], [-10.112, 5.683, 15.498], [-5.574, -6.754, 15.432], [-9.502, -1.572, 15.452], [-23.181, -2.217, 17.429], [-17.302, -6.205, 17.517], [-15.977, -8.976, 17.504], [-21.638, -5.082, 17.576], [-20.023, -7.871, 17.465], [-18.469, -10.546, 17.686], [-17.113, -13.302, 17.524], [-24.38, -6.792, 17.472], [-22.78, -9.357, 17.472], [-21.116, -11.97, 17.522], [-14.749, -4.677, 17.477], [-25.495, -10.893, 17.473], [-18.787, -3.349, 17.461], [-21.052, -2.903, 17.369], [-15.264, -6.792, 17.41], [-23.744, -4.621, 17.292], [-19.486, -5.531, 17.274], [-17.94, -8.399, 17.441], [-16.484, -11.164, 17.478], [-24.954, -8.814, 17.436], [-22.228, -7.188, 17.41], [-20.56, -9.902, 17.406], [-19.093, -12.637, 17.547], [-12.555, -5.312, 17.429], [-23.317, -11.459, 17.44], [-16.77, -4.007, 17.517], [-12.517, -5.286, 19.519], [-16.775, -4.057, 19.537], [-15.212, -6.826, 19.506], [-21.05, -2.888, 19.48], [-19.486, -5.607, 19.478], [-17.94, -8.31, 19.543], [-16.328, -11.153, 19.539], [-23.791, -4.506, 19.486], [-22.222, -7.224, 19.506], [-20.686, -9.887, 19.537], [-19.126, -12.741, 19.572], [-24.941, -8.792, 19.517], [-23.363, -11.477, 19.519], [-23.202, -2.339, 19.46], [-17.354, -6.201, 19.498], [-15.801, -8.977, 19.512], [-21.635, -5.052, 19.499], [-20.07, -7.766, 19.495], [-18.514, -10.524, 19.57], [-16.981, -13.297, 19.523], [-24.361, -6.65, 19.496], [-22.798, -9.346, 19.504], [-21.226, -12.061, 19.529], [-14.65, -4.677, 19.513], [-25.53, -10.926, 19.498], [-18.9, -3.457, 19.492], [-23.191, -2.315, 21.592], [-17.351, -6.226, 21.592], [-15.794, -8.964, 21.592], [-21.634, -5.053, 21.592], [-20.076, -7.79, 21.592], [-18.519, -10.528, 21.592], [-16.962, -13.266, 21.592], [-24.359, -6.617, 21.592], [-22.802, -9.355, 21.592], [-21.244, -12.092, 21.592], [-14.626, -4.662, 21.592], [-25.527, -10.919, 21.592], [-18.908, -3.488, 21.592], [-21.05, -2.902, 21.592], [-15.21, -6.813, 21.592], [-23.775, -4.466, 21.592], [-19.492, -5.639, 21.592], [-17.935, -8.377, 21.592], [-16.378, -11.115, 21.592], [-24.943, -8.768, 21.592], [-22.218, -7.204, 21.592], [-20.66, -9.941, 21.592], [-19.103, -12.679, 21.592], [-12.484, -5.248, 21.592], [-23.386, -11.506, 21.592], [-16.767, -4.075, 21.592], [-12.484, -5.248, 23.704], [-16.767, -4.075, 23.704], [-15.21, -6.813, 23.704], [-21.05, -2.902, 23.704], [-19.492, -5.639, 23.704], [-17.935, -8.377, 23.704], [-16.378, -11.115, 23.704], [-23.775, -4.466, 23.704], [-22.218, -7.204, 23.704], [-20.66, -9.942, 23.704], [-19.103, -12.679, 23.704], [-24.943, -8.768, 23.704], [-23.386, -11.506, 23.704], [-23.191, -2.315, 23.704], [-17.351, -6.226, 23.704], [-15.794, -8.964, 23.704], [-21.634, -5.053, 23.704], [-20.076, -7.79, 23.704], [-18.519, -10.528, 23.704], [-16.962, -13.266, 23.704], [-24.359, -6.617, 23.704], [-22.802, -9.355, 23.704], [-21.244, -12.092, 23.704], [-14.626, -4.662, 23.704], [-25.527, -10.919, 23.704], [-18.908, -3.488, 23.704]]}, "structure_relaxed_by_DFT": {"cell_angstrom": [[-10.123, 5.084, 0.0], [-5.061, -10.169, 0.0], [0.0, 0.0, 29.204]], "elements": ["O", "O", "O", "O", "O", "O", "O", "O", "O", "O", "Zr", "Zr", "Zr", "Zr", "Zr", "Zr", "Zr", "Zr", "Zr", "Zr", "O", "O", "O", "O", "O", "O", "O", "O", "O", "O", "O", "O", "O", "O", "O", "O", "O", "O", "O", "O", "Zr", "Zr", "Zr", "Zr", "Zr", "Zr", "Zr", "Zr", "Zr", "Zr", "O", "O", "O", "O", "O", "O", "O", "O", "O", "O", "O", "O", "O", "O", "O", "O", "O", "O", "O", "O", "Zr", "Zr", "Zr", "Zr", "Zr", "Zr", "Zr", "Zr", "Zr", "Zr", "O", "O", "O", "O", "O", "O", "O", "O", "O", "O", "O", "O", "O", "O", "O", "O", "O", "O", "O", "O", "Zr", "Zr", "Zr", "Zr", "Zr", "Zr", "Zr", "Zr", "Zr", "Zr", "O", "O", "O", "O", "O", "O", "O", "O", "O", "O", "Ti", "Ti", "Ti", "Ti", "Ti", "Ti", "Ti", "Ti", "Ti", "Ti", "Ti", "Ti", "Ti", "N", "N", "N", "N", "N", "N", "N", "N", "N", "N", "N", "N", "N", "Ti", "Ti", "Ti", "Ti", "Ti", "Ti", "Ti", "Ti", "Ti", "Ti", "Ti", "Ti", "Ti", "N", "N", "N", "N", "N", "N", "N", "N", "N", "N", "N", "N", "N", "Ti", "Ti", "Ti", "Ti", "Ti", "Ti", "Ti", "Ti", "Ti", "Ti", "Ti", "Ti", "Ti", "N", "N", "N", "N", "N", "N", "N", "N", "N", "N", "N", "N", "N", "Ti", "Ti", "Ti", "Ti", "Ti", "Ti", "Ti", "Ti", "Ti", "Ti", "Ti", "Ti", "Ti", "N", "N", "N", "N", "N", "N", "N", "N", "N", "N", "N", "N", "N"], "positions_angstrom": [[-5.031, -3.797, 5.5], [-5.031, 1.287, 5.5], [-10.093, 1.287, 5.5], [-5.031, -8.882, 5.5], [-10.093, -3.797, 5.5], [-7.622, -1.082, 5.714], [-12.684, -6.166, 5.714], [-2.561, -1.082, 5.714], [-7.622, -6.166, 5.714], [-12.684, -1.082, 5.714], [-8.908, -2.521, 6.45], [-8.908, 2.564, 6.45], [-3.847, -2.521, 6.45], [-8.908, -7.605, 6.45], [-3.847, -7.605, 6.45], [-6.284, 0.098, 6.616], [-11.346, -4.986, 6.616], [-1.223, 0.098, 6.616], [-6.284, -4.986, 6.616], [-11.346, 0.098, 6.616], [-7.37, -3.423, 7.29], [-7.37, 1.661, 7.29], [-2.308, -3.423, 7.29], [-7.37, -8.507, 7.29], [-12.431, -3.423, 7.29], [-10.01, -1.228, 7.591], [-10.01, 3.856, 7.591], [-4.948, -1.228, 7.591], [-10.01, -6.312, 7.591], [-4.948, -6.312, 7.591], [-10.007, -3.762, 8.09], [-10.007, 1.322, 8.09], [-4.946, -3.762, 8.09], [-4.946, 1.322, 8.09], [-4.946, -8.846, 8.09], [-7.329, -0.784, 8.458], [-12.39, -5.869, 8.458], [-2.267, -0.784, 8.458], [-7.329, -5.869, 8.458], [-12.39, -0.784, 8.458], [-6.279, -2.502, 9.055], [-6.279, 2.582, 9.055], [-11.341, 2.582, 9.055], [-6.279, -7.587, 9.055], [-11.341, -2.502, 9.055], [-8.959, 0.035, 9.337], [-14.02, -5.05, 9.337], [-3.898, 0.035, 9.337], [-8.959, -5.05, 9.337], [-3.898, -5.05, 9.337], [-7.946, -3.253, 9.902], [-7.946, 1.831, 9.902], [-2.884, -3.253, 9.902], [-7.946, -8.337, 9.902], [-13.007, -3.253, 9.902], [-5.254, -1.271, 10.425], [-10.316, -6.355, 10.425], [-10.316, 3.814, 10.425], [-5.254, -6.355, 10.425], [-10.316, -1.271, 10.425], [-5.254, -3.813, 10.615], [-5.254, 1.271, 10.615], [-10.316, 1.271, 10.615], [-5.254, -8.897, 10.615], [-10.316, -3.813, 10.615], [-7.989, -0.688, 11.106], [-13.056, -5.804, 11.129], [-2.87, -0.871, 11.207], [-7.909, -5.892, 10.966], [-2.882, -5.767, 11.164], [-9.119, -2.474, 11.805], [-8.918, 2.539, 11.711], [-4.011, -2.565, 11.738], [-8.74, -7.596, 11.812], [-3.971, -7.583, 11.725], [-6.287, 0.08, 12.021], [-11.296, -5.108, 11.924], [-1.14, 0.012, 11.879], [-6.262, -5.136, 11.975], [-11.321, 0.101, 11.9], [-7.548, -3.478, 12.73], [-7.264, 1.83, 12.657], [-2.339, -3.364, 12.864], [-7.486, -8.92, 12.855], [-12.549, -3.424, 12.596], [-10.57, -1.305, 13.07], [-10.28, 3.71, 13.009], [-5.044, -1.336, 13.09], [-10.041, -6.492, 12.905], [-4.839, -6.24, 12.996], [-9.994, -3.904, 13.142], [-9.781, 1.252, 13.154], [-5.194, -3.847, 13.312], [-5.077, 1.088, 13.569], [-4.924, -8.886, 13.203], [-7.545, -0.838, 13.549], [-12.294, -5.85, 13.722], [-2.168, -1.026, 15.014], [-7.491, -6.306, 13.314], [-13.124, -0.465, 15.206], [-6.561, -2.442, 14.429], [-6.094, 2.65, 14.45], [-1.081, -2.647, 14.276], [-6.419, -8.87, 14.888], [-11.207, -1.344, 15.173], [-8.494, 0.389, 14.89], [-13.266, -4.309, 14.333], [-4.225, -0.388, 14.928], [-8.767, -5.079, 14.179], [-4.945, -5.222, 14.905], [-7.147, -4.302, 15.256], [-7.917, 2.317, 15.304], [-0.453, -4.274, 15.39], [-8.417, -8.735, 15.398], [-11.917, -3.197, 15.341], [-4.728, -2.577, 15.362], [-10.046, -6.05, 15.379], [-9.779, 5.297, 15.429], [-5.727, -7.076, 15.366], [-9.118, -1.594, 15.385], [-22.972, -2.351, 17.304], [-17.258, -6.402, 17.314], [-15.603, -8.923, 17.371], [-21.465, -5.173, 17.317], [-19.872, -7.926, 17.302], [-18.268, -10.47, 17.353], [-17.038, -13.523, 17.373], [-24.088, -6.986, 17.324], [-22.613, -9.549, 17.349], [-20.896, -12.225, 17.385], [-14.525, -4.948, 17.365], [-25.32, -10.966, 17.344], [-18.75, -3.358, 17.326], [-20.891, -2.989, 17.236], [-15.077, -6.965, 17.297], [-23.582, -4.626, 17.23], [-19.347, -5.709, 17.212], [-17.737, -8.461, 17.289], [-16.258, -11.347, 17.292], [-24.686, -8.935, 17.316], [-22.055, -7.326, 17.257], [-20.372, -10.064, 17.188], [-18.946, -12.866, 17.386], [-12.386, -5.405, 17.269], [-23.204, -11.579, 17.354], [-16.596, -4.101, 17.269], [-12.339, -5.368, 19.392], [-16.613, -4.163, 19.353], [-15.052, -6.954, 19.397], [-20.89, -3.051, 19.356], [-19.351, -5.712, 19.317], [-17.761, -8.444, 19.388], [-16.23, -11.26, 19.342], [-23.571, -4.63, 19.311], [-22.018, -7.287, 19.368], [-20.418, -10.089, 19.348], [-18.935, -12.819, 19.414], [-24.758, -8.889, 19.396], [-23.198, -11.616, 19.408], [-23.019, -2.449, 19.329], [-17.195, -6.324, 19.327], [-15.617, -9.087, 19.355], [-21.461, -5.168, 19.339], [-19.896, -7.893, 19.336], [-18.324, -10.634, 19.359], [-16.802, -13.414, 19.358], [-24.173, -6.763, 19.329], [-22.594, -9.481, 19.346], [-21.057, -12.203, 19.376], [-14.482, -4.808, 19.37], [-25.362, -11.03, 19.358], [-18.742, -3.579, 19.33], [-23.017, -2.434, 21.425], [-17.177, -6.346, 21.425], [-15.62, -9.083, 21.425], [-21.46, -5.172, 21.425], [-19.902, -7.91, 21.425], [-18.345, -10.648, 21.425], [-16.788, -13.385, 21.425], [-24.185, -6.737, 21.425], [-22.628, -9.474, 21.425], [-21.07, -12.212, 21.425], [-14.452, -4.781, 21.425], [-25.353, -11.039, 21.425], [-18.734, -3.608, 21.425], [-20.876, -3.021, 21.425], [-15.036, -6.932, 21.425], [-23.601, -4.586, 21.425], [-19.318, -5.759, 21.425], [-17.761, -8.496, 21.425], [-16.204, -11.234, 21.425], [-24.769, -8.888, 21.425], [-22.044, -7.323, 21.425], [-20.486, -10.061, 21.425], [-18.929, -12.799, 21.425], [-12.31, -5.368, 21.425], [-23.212, -11.625, 21.425], [-16.593, -4.194, 21.425], [-12.31, -5.368, 23.538], [-16.593, -4.194, 23.538], [-15.036, -6.932, 23.538], [-20.876, -3.021, 23.538], [-19.318, -5.759, 23.538], [-17.761, -8.497, 23.538], [-16.204, -11.234, 23.538], [-23.601, -4.586, 23.538], [-22.044, -7.323, 23.538], [-20.486, -10.061, 23.538], [-18.929, -12.799, 23.538], [-24.769, -8.888, 23.538], [-23.212, -11.625, 23.538], [-23.017, -2.434, 23.538], [-17.177, -6.346, 23.538], [-15.62, -9.083, 23.538], [-21.46, -5.172, 23.538], [-19.902, -7.91, 23.538], [-18.345, -10.648, 23.538], [-16.788, -13.385, 23.538], [-24.185, -6.737, 23.538], [-22.628, -9.474, 23.538], [-21.07, -12.212, 23.538], [-14.452, -4.781, 23.538], [-25.353, -11.039, 23.538], [-18.734, -3.608, 23.538]]}, "notes_on_the_results": {"warnings": ["Relaxed from where they part, the two sides would give 1.87 J/m². The work to part is less, since a side lies lower when it's relaxed as it was first made."]}, "run_times": ["search of a film's placings with PET-MAD (224 atoms): 552 s on 16 vCPUs (AMD EPYC).", "r²SCAN+rVV10 relaxation of a slab, 6 runs (104 to 224 atoms): 53 to 2,137 s each on 16 vCPUs (AMD EPYC).", "r²SCAN+rVV10 levels of a slab (224 atoms): 90 s on 16 vCPUs (AMD EPYC)."]}